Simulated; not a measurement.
{"formula": "NaBe4SbO7", "space_group": "P6_3mc", "property": "lattice thermal conductivity", "of": {"temperature_K": 300}, "method": {"name": "the phonons' Boltzmann equation with three-phonon, four-phonon and isotope scattering, and wave-like tunnelling between branches, on forces from r²SCAN", "program": "The DFT code, phono3py 4.13 and FourPhonon 1.3, with our own scripts for the force constants", "known_error": "In our test of r²SCAN near 300 K on 44 crystals that are bonded in three dimensions, it lay typically 13% above single crystals' measured values and 50% above polycrystals', and one in ten was off by a factor of 2."}, "notes": ["The conductivity is a mean over directions, for the perfect lattice as it is at 0 K, whether or not that survives to this temperature.", "The force constants were fitted to the forces in 54 randomly displaced supercells, with Born charges found by perturbation theory with r²SCAN.", "The strongest bonds set the cubic forces' share, which says little of a loosely held atom.", "The carriers' medians are weighted by the heat that each mode carries, and that of the free path needn't be the product of the other two. These medians follow whichever modes still carry the heat, so more scattering can raise them.", "Branches are counted from the lowest at each wavevector.", "The phonons' mesh has 245 wavevectors, and a listed mode's share of the heat is that of all its equivalent wavevectors together. The modes nearest Γ also stand for the longer waves that the mesh misses, so their shares, and those of the lowest frequencies, depend on the mesh. The four-phonon rates are sampled at random, so the lifetime and share of a mode that is scattered mostly that way can be far off.", "Tunnelling between branches is in the conductivity, and is left out of the shares of the heat and of the medians.", "The crystal is taken as perfectly ordered, and any mixing of its elements on one kind of site, as in a solid solution, would usually lower the conductivity, and greatly if their masses differ widely.", "An element's sites are numbered in the order in which the structure lists them.", "Wavevectors q are in the reciprocal axes of the conventional cell.", "The values leave out spin–orbit coupling.", "The remaining notes are on the crystal's structure and ground state.", "The gap in r²SCAN is typically 20 to 30% too narrow, by our tests."], "caution": "Some of these results are doubtful; see the notes after them.", "values": {"conductivity_W_per_m_K": 18, "conductivity_by_axis_W_per_m_K": null, "isotopically_pure_conductivity_W_per_m_K": 18, "conductivity_in_100_nm_grains_W_per_m_K": 9.2, "frequency_below_which_heat_is_carried_in_100_nm_grains_cm-1": {"50%": 174, "90%": 491}, "percent_of_heat_by_the_lowest_three_branches_in_100_nm_grains": 41, "lattice_thermal_diffusivity_mm2_per_s": 6.2, "isochoric_heat_capacity_MJ_per_m3_K": 2.9, "heat_carriers": {"median_free_path_nm": 130, "median_speed_km_per_s": 4.7, "median_lifetime_ps": 20, "percent_of_heat_capacity_that_carries_half_the_heat": 0.51}, "frequency_below_which_heat_is_carried_cm-1": {"50%": 92, "90%": 409}, "percent_of_heat_by_frequency_cm-1": {"0 to 50": 4, "50 to 100": 53, "100 to 150": 12, "150 to 200": 11, "200 to 250": 6, "250 to 300": 1, "300 to 350": 1, "350 to 400": 2, "400 to 450": 3, "450 to 500": 3, "over 500": 5}, "percent_of_heat_by_branch": {"1": 24, "2": 18, "3": 26, "4": 0, "5": 0, "6": 0, "7 to 78": 32}, "modes_that_carry_the_most_heat": [{"branch": 3, "at": "q = (1/7, 0, 0)", "equivalent_wavevectors": 6, "frequency_cm-1": 93, "speed_km_per_s": 8.4, "lifetime_ps": 34, "percent_of_heat": 11.8}, {"branch": 3, "at": "q = (1/7, 0, 1/5)", "equivalent_wavevectors": 12, "frequency_cm-1": 111, "speed_km_per_s": 7.7, "lifetime_ps": 18, "percent_of_heat": 8.6}, {"branch": 1, "at": "q = (1/7, 0, 0)", "equivalent_wavevectors": 6, "frequency_cm-1": 52, "speed_km_per_s": 5.0, "lifetime_ps": 61, "percent_of_heat": 7.7}, {"branch": 1, "at": "q = (1/7, 0, 1/5)", "equivalent_wavevectors": 12, "frequency_cm-1": 65, "speed_km_per_s": 4.7, "lifetime_ps": 42, "percent_of_heat": 7.5}, {"branch": 2, "at": "q = (1/7, 0, 1/5)", "equivalent_wavevectors": 12, "frequency_cm-1": 67, "speed_km_per_s": 4.8, "lifetime_ps": 30, "percent_of_heat": 5.7}, {"branch": 2, "at": "q = (1/7, 0, 0)", "equivalent_wavevectors": 6, "frequency_cm-1": 53, "speed_km_per_s": 4.8, "lifetime_ps": 46, "percent_of_heat": 5.2}, {"branch": 3, "at": "q = (0, 0, 1/5)", "equivalent_wavevectors": 2, "frequency_cm-1": 70, "speed_km_per_s": 9.0, "lifetime_ps": 52, "percent_of_heat": 5.2}, {"branch": 2, "at": "q = (0, 0, 1/5)", "equivalent_wavevectors": 2, "frequency_cm-1": 38, "speed_km_per_s": 4.8, "lifetime_ps": 71, "percent_of_heat": 2.0}], "heat_capacity_weighted_anharmonic_linewidth_percent_of_frequency": 1.5, "cubic_forces_at_classical_thermal_displacements_percent_of_harmonic": 12, "four_phonon_percent_of_heat_carrying_phonons_scattering": 18, "tunnelling_percent_of_conductivity": 2}, "structure": {"cell": {"a": 5.434, "c": 8.86}, "sites": [["Na", "2b", "1/3", "2/3", 0], ["Be", "2a", 0, 0, 0.0646], ["Be", "6c", 0.1657, 0.8343, 0.3125], ["Sb", "2b", "1/3", "2/3", 0.6254], ["O", "2a", 0, 0, 0.2504], ["O", "6c", 0.1614, 0.8386, 0.4972], ["O", "6c", 0.4954, 0.5046, 0.2544]], "relaxed_in": "r²SCAN", "starting_structure": "a measured one from the Crystallography Open Database"}, "ground_state": {"method": "r²SCAN", "program": "dft", "energy_above_hull_meV_per_atom": 0, "magnetic_order": "none"}, "notes_on_the_results": {"notes": ["The values by direction aren't settled, since the mesh of phonons is too coarse for them.", "The conductivity would be 31% higher without four-phonon scattering, and unchanged in the relaxation-time approximation.", "Our own correction for the longest sound waves, which phono3py's mesh samples poorly, gives 21% of the conductivity.", "The grains' walls are taken to scatter every phonon. The conductivity in grains includes 0.45 W/(m K) of tunnelling, which was calculated again with the walls' scattering added to the modes' widths.", "By the fitted force constants, the lowest optical mode at Γ is 110 cm⁻¹, moving the atoms mostly perpendicular to c, with 38% of its kinetic energy on Sb, 37% on O (32% on O3) and 20% on Na; and the lowest mode of the waves that double the cell, at A, is 84 cm⁻¹, moving the atoms mostly perpendicular to c, with 42% of its kinetic energy on Sb, 34% on O (22% on O3) and 14% on Na. A mode can be low because its atoms are heavy, so these shares needn't show which atom is held most loosely.", "A separate calculation of its harmonic spectrum, by frozen waves, found no imaginary mode at its own wavevectors."]}, "run_times": {"this_property": ["Drawing of randomly displaced supercells: 3 s on 4 vCPUs (AMD EPYC).", "r²SCAN single point, 58 runs: from 7 s (78 atoms, 6 k-points) to 20 s (130 atoms, 2×2×2 k-mesh) on 16 vCPUs (AMD EPYC), summing to 12 min.", "r²SCAN DFPT permittivity and Born charges with their ground state (26 atoms, 75 k-points, further k-points of its own for the field's response): 12 s on 16 vCPUs (AMD EPYC).", "phono3py and FourPhonon, phonon Boltzmann transport with three-phonon scattering and randomly sampled four-phonon processes, after a fit of force constants to given forces (26 atoms, 245 three-phonon q-points): 4.0 min on 16 vCPUs (Intel Xeon).", "Together these used 4.2 vCPU-hours."]}}